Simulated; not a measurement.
{"material": "amorphous SiO₂/largely crystalline HfO₂ with an oxide layer of 50% Tl and 50% Y", "family": "dipole layers between amorphous silica and largely crystalline hafnia", "design": {"dopant": "Y", "codopant": "Tl", "share": 50}, "added_cations_1e14_per_cm2": {"Tl": 3.63, "Y": 3.63}, "method": "Learned potentials made this structure. NEP89 quenched the two films, and PET-MAD relaxed them, and then, with every mass set to 25 u, melted the middle of the stack at 5000 K, held it at 3200 K for 4.5 ps, cooled it to 1400 K in 9 ps and then to 100 K, and relaxed it. r²SCAN at 500 eV (PAW, Γ point, dipole correction) then relaxed it for up to 12 steps, towards 0.12 eV/Å. Atoms tagged 0 stayed where the potentials put them, and those tagged 2 moved as one body. The undoped stacks' and crystalline oxides' values were calculated beforehand in the DFT code, with the same PAW files. A threshold shift is the vacuum step of a blank, which is the same stack with a layer of HfO₂, less this stack's.", "check_against_measurements": "This method missed its check: for six elements, differences between mean shifts were 0.32 V off, where 0.25 was allowed and predicting no change gives 0.44. That supports a large change's direction, and not its size. The other quantities are unchecked. No measured shift was compared for Tl. Measured with Y alone, in other stacks: −0.14 V for 0.1 nm of its oxide, and −0.22 V for 0.7 nm (Zheng et al., IEEE Transactions on Electron Devices, 2022).", "limits": "There is no silicon channel, gate metal or fixed charge, and the layer was put at the interface by hand. The potentials have no explicit long-range electrostatics. PET-MAD's energies favour large dipoles more than r²SCAN's do, so it probably exaggerates differences between layers. The slab's free faces can set its gap. The melt's height is fixed by an assumed volume for each oxide, which the added thickness mostly repeats.", "note": "This is one small glass. Its step scatters from glass to glass by 0.6 to 1.2 V, depending on the layer, so only the mean of many is a prediction. A state's shares are as the DFT code divides it among the atoms, and another division would give other shares.", "zero_of_the_shifts": "The blank only adds HfO₂ to HfO₂, which should shift nothing, yet its vacuum step lies 0.26 ± 0.05 V from that of the stack with no layer, for an unknown cause. So the zero of these shifts is unsure by about that much, and those from the blank were mostly more negative than the measured ones.", "threshold_shift_of_all_cells_V": {"mean": -0.823, "standard_error": 0.08, "cells": 124, "mean_from_the_stack_with_no_layer": -0.56}, "r2SCAN": {"vacuum_step_hafnia_less_silica_eV": -1.581, "slab_gap_eV": 3.168, "highest_filled_state_shares": {"O": 0.55, "Si": 0.02, "Hf": 0.01, "Y": 0.01, "Tl": 0.41}, "lowest_empty_state_shares": {"O": 0.36, "Si": 0.01, "Hf": 0.05, "Y": 0.14, "Tl": 0.44}, "threshold_shift_V": 0.291, "largest_force_left_eV_per_angstrom": 0.306, "dopants": {"Tl": {"effective_coordination_number": 3.42, "oxygen_bond_angstrom": 2.645, "share_of_its_oxygens_on_Si": 0.62, "share_of_its_oxygens_on_Hf": 0.38}, "Y": {"effective_coordination_number": 4.87, "oxygen_bond_angstrom": 2.253, "share_of_its_oxygens_on_Si": 0.38, "share_of_its_oxygens_on_Hf": 0.62}}, "Si_O_Si_bridges": 44, "oxygens_on_one_Si": 8, "O_O_bonds": 0}, "structure_from_the_learned_potentials": {"cell_angstrom": [10.5, 10.5, 29.0], "elements": "O Si O Si O O O Si Si Si Si O O O O O O O Si O O O O O O O O Si Si O O O Si Si Si Si O O O O O Si O Si Si O O Si O O O Si Si Si O O Si O O O O O O O O O O Si Si O O Si O O O Hf Hf O O O O Hf Hf O O Hf O O O Hf Hf O Hf O O O O O O Hf Hf Hf O Hf Hf O O O O O O O O O Hf Hf Hf O O O O Hf Hf O O O Hf O O Hf O Hf Hf O Hf O O O O Hf O O O O Y Tl O O O Y Y O O O Y Tl Tl O O Tl", "tags": "0001110010001000011100110010001011000011000011100001111111001111101111101221112211222212211111211122221112111111111222212222221111212121221222221111111111111111", "positions_angstrom": [[5.39, 8.342, 5.845], [2.246, 3.444, 5.928], [2.34, 6.485, 7.913], [3.534, 9.044, 10.87], [9.116, 5.158, 10.734], [6.736, 1.653, 12.501], [1.194, 2.421, 5.211], [0.856, 8.887, 6.427], [7.782, 4.437, 10.118], [4.861, 2.137, 6.543], [2.404, 6.354, 6.284], [0.125, 1.775, 7.536], [9.549, 9.587, 10.61], [1.341, 10.381, 5.99], [5.27, 7.155, 8.16], [6.27, 3.005, 6.555], [5.158, 4.375, 8.403], [5.41, 2.377, 10.347], [1.924, 1.212, 11.131], [3.814, 7.777, 14.669], [3.773, 2.955, 5.636], [7.704, 4.504, 8.439], [9.034, 10.192, 13.221], [3.254, 3.796, 9.888], [3.962, 6.274, 5.915], [1.108, 8.76, 8.024], [2.492, 8.062, 10.112], [6.443, 4.4, 7.408], [5.823, 9.786, 6.458], [7.312, 9.922, 5.869], [7.268, 0.378, 10.18], [1.628, 7.661, 5.689], [5.584, 5.311, 12.342], [7.073, 5.279, 15.117], [0.986, 2.712, 8.516], [5.941, 8.342, 9.016], [6.418, 5.698, 6.416], [5.719, 9.681, 8.087], [3.038, 0.089, 10.785], [9.896, 8.012, 15.373], [4.353, 1.982, 8.094], [0.433, 1.247, 6.032], [5.031, 0.62, 5.985], [8.786, 10.09, 6.422], [10.193, 9.849, 12.144], [5.005, 8.68, 10.293], [3.668, 8.847, 12.463], [1.553, 7.498, 8.926], [9.752, 8.802, 6.159], [9.444, 0.815, 5.57], [1.853, 4.984, 5.593], [2.796, 3.983, 11.417], [0.171, 5.124, 10.232], [4.794, 8.146, 13.414], [0.624, 0.724, 11.937], [2.527, 2.482, 12.015], [6.797, 1.737, 10.92], [8.663, 5.28, 14.891], [0.121, 3.906, 9.163], [8.699, 10.322, 8.038], [7.513, 8.354, 9.407], [6.499, 5.033, 10.994], [5.385, 6.886, 12.561], [0.4, 6.591, 9.596], [1.506, 1.764, 9.683], [2.088, 3.343, 7.527], [1.364, 4.803, 11.343], [8.322, 9.808, 9.562], [4.545, 3.118, 9.211], [6.486, 6.743, 15.623], [7.935, 2.863, 10.49], [5.295, 6.881, 6.558], [8.686, 0.627, 19.252], [7.626, 0.38, 23.785], [7.298, 9.13, 21.972], [4.445, 5.594, 19.709], [7.1, 0.138, 18.053], [3.414, 3.837, 19.81], [10.067, 0.385, 23.734], [4.77, 9.136, 21.775], [1.805, 7.196, 16.375], [1.932, 3.864, 18.239], [0.936, 3.88, 22.26], [2.375, 3.879, 23.787], [4.817, 7.385, 23.734], [8.772, 5.63, 23.36], [0.67, 3.89, 20.075], [7.626, 3.88, 23.789], [2.049, 2.13, 21.972], [9.975, 2.087, 19.709], [7.256, 7.35, 18.603], [3.292, 8.922, 17.903], [6.994, 4.054, 18.196], [8.394, 8.95, 18.134], [2.376, 0.379, 23.786], [6.197, 2.111, 18.178], [5.806, 5.812, 18.175], [0.622, 7.411, 20.12], [7.298, 2.132, 21.973], [3.521, 5.63, 23.361], [3.522, 9.129, 23.36], [6.186, 3.882, 22.262], [8.697, 3.676, 19.312], [9.734, 5.576, 19.677], [9.82, 9.165, 19.644], [2.048, 9.13, 21.972], [0.709, 2.034, 18.132], [5.934, 7.424, 20.168], [8.429, 5.77, 17.959], [3.422, 0.367, 19.617], [6.715, 4.113, 16.218], [5.936, 3.961, 20.035], [0.588, 5.7, 18.242], [1.31, 4.079, 16.309], [4.586, 2.103, 19.532], [0.935, 0.38, 22.261], [8.772, 2.131, 23.362], [10.067, 3.886, 23.731], [10.021, 2.137, 21.776], [8.647, 7.316, 20.042], [7.627, 7.38, 23.786], [0.936, 7.38, 22.258], [8.772, 9.13, 23.361], [2.376, 7.379, 23.785], [10.02, 9.139, 21.775], [10.02, 5.639, 21.775], [4.531, 9.118, 19.636], [3.379, 7.37, 19.907], [0.616, 0.358, 20.164], [1.882, 7.412, 18.428], [2.048, 5.629, 21.972], [2.03, 0.333, 18.019], [6.186, 7.38, 22.26], [5.922, 0.246, 20.004], [6.185, 0.38, 22.26], [6.297, 4.768, 13.706], [7.299, 5.629, 21.974], [10.067, 7.385, 23.731], [3.25, 2.227, 17.883], [3.521, 2.129, 23.362], [4.771, 2.136, 21.778], [4.816, 3.884, 23.733], [4.817, 0.382, 23.733], [4.77, 5.639, 21.777], [1.436, 8.76, 14.854], [8.818, 2.729, 13.117], [4.047, 4.663, 12.224], [3.215, 5.665, 17.989], [0.688, 8.764, 12.769], [4.469, 7.253, 16.604], [8.054, 9.073, 14.776], [7.446, 0.183, 16.143], [1.825, 0.132, 16.067], [6.005, 9.101, 13.863], [10.295, 5.995, 16.134], [0.05, 1.908, 15.654], [5.366, 0.989, 14.336], [5.839, 8.858, 17.975], [0.725, 9.17, 18.231], [3.489, 3.748, 15.198]]}, "structure_after_r2SCAN": {"cell_angstrom": [10.5, 10.5, 29.0], "elements": "O Si O Si O O O Si Si Si Si O O O O O O O Si O O O O O O O O Si Si O O O Si Si Si Si O O O O O Si O Si Si O O Si O O O Si Si Si O O Si O O O O O O O O O O Si Si O O Si O O O Hf Hf O O O O Hf Hf O O Hf O O O Hf Hf O Hf O O O O O O Hf Hf Hf O Hf Hf O O O O O O O O O Hf Hf Hf O O O O Hf Hf O O O Hf O O Hf O Hf Hf O Hf O O O O Hf O O O O Y Tl O O O Y Y O O O Y Tl Tl O O Tl", "tags": "0001110010001000011100110010001011000011000011100001111111001111101111101221112211222212211111211122221112111111111222212222221111212121221222221111111111111111", "positions_angstrom": [[5.39, 8.342, 5.845], [2.246, 3.444, 5.928], [2.34, 6.485, 7.913], [3.549, 9.026, 10.864], [9.102, 5.136, 10.736], [7.025, 1.7, 12.47], [1.194, 2.421, 5.211], [0.856, 8.887, 6.427], [7.817, 4.363, 10.074], [4.861, 2.137, 6.543], [2.404, 6.354, 6.284], [0.125, 1.775, 7.536], [9.595, 9.452, 10.487], [1.341, 10.381, 5.99], [5.27, 7.155, 8.16], [6.27, 3.005, 6.555], [5.158, 4.375, 8.403], [5.484, 2.323, 10.344], [1.834, 1.098, 11.121], [3.831, 7.208, 14.341], [3.773, 2.955, 5.636], [7.704, 4.504, 8.439], [9.13, 9.579, 13.178], [3.238, 3.655, 9.878], [3.962, 6.274, 5.915], [1.108, 8.76, 8.024], [2.541, 8.03, 10.084], [6.443, 4.4, 7.408], [5.823, 9.786, 6.458], [7.312, 9.922, 5.869], [7.301, 0.291, 10.205], [1.628, 7.661, 5.689], [5.501, 5.129, 12.184], [6.996, 4.627, 14.965], [0.986, 2.712, 8.516], [5.941, 8.342, 9.016], [6.418, 5.698, 6.416], [5.719, 9.681, 8.087], [3.021, 0.059, 10.771], [10.002, 7.116, 14.827], [4.353, 1.982, 8.094], [0.433, 1.247, 6.032], [5.031, 0.62, 5.985], [8.786, 10.09, 6.422], [10.25, 9.505, 12.014], [5.028, 8.72, 10.287], [3.764, 8.832, 12.462], [1.553, 7.498, 8.926], [9.752, 8.802, 6.159], [9.444, 0.815, 5.57], [1.853, 4.984, 5.593], [2.714, 3.868, 11.376], [0.154, 5.13, 10.216], [4.836, 7.849, 13.228], [0.609, 0.463, 11.954], [2.369, 2.396, 12.017], [6.91, 1.703, 10.883], [8.555, 4.502, 14.61], [0.121, 3.906, 9.163], [8.699, 10.322, 8.038], [7.516, 8.303, 9.363], [6.489, 4.826, 10.917], [5.296, 6.712, 12.16], [0.391, 6.594, 9.592], [1.391, 1.72, 9.711], [2.088, 3.343, 7.527], [1.338, 4.774, 11.328], [8.331, 9.743, 9.524], [4.595, 3.084, 9.223], [6.604, 6.052, 15.74], [8.038, 2.778, 10.326], [5.295, 6.881, 6.558], [8.402, -0.451, 18.947], [7.341, -0.612, 23.303], [7.012, 8.138, 21.489], [4.128, 4.604, 19.263], [6.853, -0.79, 17.69], [3.111, 2.825, 19.382], [9.781, -0.607, 23.252], [4.484, 8.145, 21.293], [1.872, 6.241, 15.862], [1.661, 2.855, 17.783], [0.65, 2.888, 21.778], [2.09, 2.887, 23.305], [4.531, 6.393, 23.251], [8.486, 4.638, 22.878], [0.365, 2.939, 19.566], [7.34, 2.888, 23.307], [1.763, 1.138, 21.49], [9.676, 1.098, 19.242], [6.945, 6.373, 17.992], [3.003, 7.962, 17.502], [6.68, 3.068, 17.779], [8.129, 7.983, 17.525], [2.09, -0.613, 23.304], [5.867, 1.126, 17.705], [5.402, 4.806, 17.696], [0.352, 6.371, 19.658], [7.013, 1.14, 21.491], [3.235, 4.638, 22.879], [3.236, 8.137, 22.878], [5.9, 2.89, 21.78], [8.372, 2.587, 18.858], [9.438, 4.612, 19.169], [9.511, 8.157, 19.137], [1.762, 8.138, 21.49], [0.387, 1.068, 17.657], [5.671, 6.454, 19.648], [8.012, 4.678, 17.678], [3.143, -0.608, 19.202], [6.526, 3.284, 15.777], [5.629, 2.976, 19.586], [0.2, 4.823, 17.639], [1.22, 3.13, 15.825], [4.288, 1.12, 19.089], [0.649, -0.612, 21.779], [8.486, 1.139, 22.88], [9.781, 2.894, 23.248], [9.735, 1.145, 21.294], [8.383, 6.395, 19.462], [7.341, 6.388, 23.304], [0.65, 6.388, 21.776], [8.486, 8.138, 22.879], [2.09, 6.387, 23.302], [9.734, 8.148, 21.293], [9.734, 4.647, 21.293], [4.27, 8.151, 19.188], [3.096, 6.414, 19.479], [0.384, -0.634, 19.649], [1.618, 6.427, 18.014], [1.763, 4.637, 21.49], [1.709, -0.623, 17.664], [5.9, 6.388, 21.778], [5.647, -0.702, 19.577], [5.899, -0.612, 21.778], [6.11, 4.621, 13.577], [7.013, 4.638, 21.492], [9.781, 6.393, 23.249], [2.95, 1.232, 17.458], [3.235, 1.137, 22.88], [4.485, 1.144, 21.296], [4.53, 2.892, 23.251], [4.531, -0.61, 23.25], [4.484, 4.647, 21.295], [1.489, 7.992, 14.413], [9.246, 2.706, 12.777], [3.97, 4.498, 12.175], [2.819, 4.668, 17.657], [0.827, 8.383, 12.367], [4.161, 6.377, 16.221], [8.175, 8.332, 14.702], [7.539, -0.411, 15.906], [1.538, -0.751, 15.697], [6.142, 8.533, 13.836], [10.486, 5.047, 15.449], [-0.285, 0.913, 15.156], [5.84, 0.606, 14.279], [5.551, 8.004, 17.516], [0.429, 8.144, 17.746], [3.402, 2.721, 14.8]]}, "run_times": ["melt and quench of 2 cells with the learned potential PET-MAD, 64 runs (160 atoms): 2,143 to 5,660 s each on 4 vCPUs (AMD EPYC, Intel Xeon).", "r²SCAN relaxation, 124 runs (160 atoms): 97 to 1,588 s each on 16 vCPUs (AMD EPYC, Intel Xeon).", "HSE06 single point, 4 runs (160 atoms): 531 to 1,010 s each on 16 vCPUs (AMD EPYC, Intel Xeon)."]}